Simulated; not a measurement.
{"formula": "V2WRu9", "space_group": "R3m", "property": "orbital make-up of the electronic states", "method": {"name": "r²SCAN, with Löwdin's projections of the states", "program": "our DFT code", "known_error": "In our tests on 61 crystals, our DFT code and VASP agreed within 0.05 eV on a centre and 1 point on a share nine times in ten, but another choice of orbitals often changes a share by 10 to 60% of itself, and typically moves a centre by 0.1 eV, or by 0.3 for an early metal's d and 0.7 for a metal's p."}, "notes": ["Our DFT code projects the states on free atoms' orbitals, made orthogonal by Löwdin's method, and our own script averages over energy, so counts and shares are approximate.", "A shell's centre is the mean energy of the middle 80% of its filled states, over all its element's atoms, and its marks are the means around their 10% and 90% points. Its count includes its share of the bonds, so a formally empty shell has one too.", "Energies are from the Fermi level, and states are counted down to −12 eV, or −17 for V 3d and W 5d. A shell may have gaps between its marks, so its centre is a mean and needn't be a level. Weight in a distant band can pull a mark far out, and the centre too.", "Densities of states are of both spins, and are converged to about 5%, except beside narrow peaks and in dips. Those at the Fermi level are averaged over about 0.1 eV, so beside a steep edge they take in its tail.", "The rest of the states lies in shells that aren't named, such as most elements' outer s, or in no orbital, as between the atoms. Most metals' empty p shells aren't projected on, so their neighbours' counts and shares take in part of that weight.", "These states are calculated without spin–orbit coupling, which would split W 5d."], "values": {"filled_shells": {"V 3d": {"electrons_per_atom": 3.8, "centre_eV": -1.97, "lower_mark_eV": -4.7, "upper_mark_eV": -0.3}, "W 5d": {"electrons_per_atom": 4.8, "centre_eV": -3.19, "lower_mark_eV": -5.5, "upper_mark_eV": -0.6}, "Ru 4d": {"electrons_per_atom": 7.2, "centre_eV": -2.91, "lower_mark_eV": -5.2, "upper_mark_eV": -0.7}}, "states_at_the_fermi_level_per_eV_per_atom": 1.06, "mean_states_per_eV_per_atom_in_ranges_from_the_fermi_level": {"−1.5 to 0 eV": 1.23, "−0.3 to 0 eV": 1.16, "0 to 0.3 eV": 0.92, "0 to 1.5 eV": 0.76}, "shares_at_the_fermi_level_percent": {"Ru 4d": 69, "V 3d": 17, "W 5d": 5, "the rest": 9}, "states_at_the_fermi_level_per_eV_per_atom_of_its_element": {"V 3d": 1.1, "W 5d": 0.62, "Ru 4d": 0.97}}, "structure": {"cell": {"a": 5.416, "c": 19.374}, "sites": [["V", "3a", 0, 0, 0], ["V", "3a", 0, 0, 0.2298], ["W", "3a", 0, 0, 0.4478], ["Ru", "9b", 0.1663, 0.8337, 0.3378], ["Ru", "9b", 0.1687, 0.8313, 0.5588], ["Ru", "9b", 0.1713, 0.8287, 0.7804]], "relaxed_in": "r²SCAN", "starting_structure": "a calculated one, made by putting other elements into a structure from the Materials Project or the Crystallography Open Database and relaxing it with the learned potential PET-OMat"}, "ground_state": {"method": "r²SCAN", "program": "our DFT code", "energy_above_hull_meV_per_atom": 67, "magnetic_order": "none"}, "notes_on_the_results": {"notes": ["Within 1.5 eV of the Fermi level the density of states, per eV and atom and averaged over about 0.1 eV, is highest (1.64) at the lower end of that range. Within 1.5 eV of the Fermi level it is lowest (0.52) at +0.90 eV."]}, "run_times": {"this_property": ["Our DFT code, r²SCAN single point with density of states (12 atoms, 8×8×8 k-mesh, 15×15×15 k-mesh for the density of states): 51 s on 16 vCPUs (AMD EPYC)."]}}